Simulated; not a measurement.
{"formula": "Mg4Co", "space_group": "Ibam", "property": "orbital make-up of the electronic states", "method": {"name": "r²SCAN, with Löwdin's projections of the states", "program": "our DFT code", "known_error": "In our tests on 61 crystals, our DFT code and VASP agreed within 0.05 eV on a centre and 1 point on a share nine times in ten, but another choice of orbitals often changes a share by 10 to 60% of itself, and typically moves a centre by 0.1 eV, or by 0.3 for an early metal's d and 0.7 for a metal's p."}, "notes": ["Our DFT code projects the states on free atoms' orbitals, made orthogonal by Löwdin's method, and our own script averages over energy, so counts and shares are approximate.", "A shell's centre is the mean energy of the middle 80% of its filled states, over all its element's atoms, and its marks are the means around their 10% and 90% points. Its count includes its share of the bonds, so a formally empty shell has one too.", "Energies are from the Fermi level, and states are counted down to −12 eV. A shell may have gaps between its marks, so its centre is a mean and needn't be a level. Weight in a distant band can pull a mark far out, and the centre too.", "Densities of states are of both spins, and are converged to about 5%, except beside narrow peaks and in dips. Those at the Fermi level are averaged over about 0.1 eV, so beside a steep edge they take in its tail.", "The remaining notes are on the crystal's structure and ground state.", "r²SCAN puts the magnetic metals Cr, Fe and Co too low in energy beside many of their compounds, so one that has been made can seem unstable, most of all where that element is among its competing phases.", "r²SCAN can give a metal moments that are too large, or that the real one lacks, and can choose the wrong order."], "caution": "Some of these results are doubtful; see the notes after them.", "structure": {"cell": {"a": 5.92, "b": 12.886, "c": 5.104}, "sites": [["Mg", "8j", 0.1473, 0.1752, 0], ["Mg", "8j", 0.1596, 0.4141, 0], ["Co", "4a", 0, 0, 0.25]], "relaxed_in": "r²SCAN", "starting_structure": "a calculated one from the Alexandria database"}, "values": {"filled_shells": {"Co 3d": {"electrons_per_atom": 8.1, "centre_eV": -2.05, "lower_mark_eV": -3.5, "upper_mark_eV": -0.7}}, "states_at_the_fermi_level_per_eV_per_atom": 0.36, "mean_states_per_eV_per_atom_in_ranges_from_the_fermi_level": {"−1.5 to 0 eV": 0.63, "−0.3 to 0 eV": 0.32, "0 to 0.3 eV": 0.44, "0 to 1.5 eV": 0.51}, "shares_at_the_fermi_level_percent": {"Co 3d": 28, "the rest": 72}, "states_at_the_fermi_level_per_eV_per_atom_of_its_element": {"Co 3d": 0.5}}, "ground_state": {"method": "r²SCAN", "program": "our DFT code", "energy_above_hull_meV_per_atom": 89, "magnetic_order": "ferromagnetic", "kind_of_order_is_decided_in_this_method": false}, "notes_on_the_results": {"notes": ["Within 1.5 eV of the Fermi level the density of states, per eV and atom and averaged over about 0.1 eV, is highest (0.99) at −0.85 eV. It stays above half of that from −1.43 to −0.48 eV. Within 1.5 eV of the Fermi level it is lowest (0.31) at −0.25 eV.", "The rest of the states lies in shells that aren't named, such as most elements' outer s, or in no orbital, as between the atoms. At the Fermi level it is so large that the named shells are a poor description. Most metals' empty p shells aren't projected on, so their neighbours' counts and shares take in part of that weight.", "The remaining notes are on the crystal's structure and ground state.", "The magnetic order is undecided, since the lowest states are too close to rank with confidence."]}, "run_times": {"this_property": ["Our DFT code, r²SCAN single point with density of states (10 atoms, 8×8×8 k-mesh, 14×14×14 k-mesh for the density of states, spin-polarised): 79 s on 16 vCPUs (Intel Xeon)."]}}